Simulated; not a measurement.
{"formula": "CaCuF6", "space_group": "R-3m", "property": "magnetic ground state among collinear orders", "method": {"name": "r²SCAN", "program": "dft", "known_error": "On oxides and halides that come out as metals without a U in our tests, it told rightly whether a magnet has a net moment or is an antiferromagnet in 25 of 44, and gave moments to 32 of 38 that have no magnetic order. Its competing phases and elements may have used any of our builds. Put on one zero, their energies agreed within 0.13 meV per atom in nine of ten, but about one magnetic run in fifty ended in another state."}, "notes": ["The moments are spins alone, and a site's is that within a sphere whose radius is about 0.4 of its atom's shortest bond.", "The polarisation is averaged over about 0.1 eV.", "Without a U, r²SCAN can turn an insulating oxide or halide with moments into a metal.", "r²SCAN can give a metal moments that are too large, or that the real one lacks, and can choose the wrong order."], "caution": "Some of these results are doubtful; see the notes after them.", "structure": {"cell": {"a": 7.038, "c": 6.371}, "sites": [["Ca", "3a", 0, 0, 0], ["Cu", "3b", 0, 0, 0.5], ["F", "18h", 0.117, 0.883, 0.677]], "relaxed_in": "r²SCAN", "starting_structure": "a calculated one from the Alexandria database"}, "values": {"magnetic_order": "ferromagnetic", "kind_of_order_is_decided_in_this_method": false, "net_moment_μB_per_formula_unit": 1.0, "magnetisation_T": 0.13, "site_moments_μB": {"Cu": 0.67, "F": 0.05}, "spin_polarisation_at_fermi_level_percent": 100, "whole_band_gap_of_the_insulating_spin_eV": 1.24, "list_of_orders": [{"order": "spins opposed in all of the Cu–Cu pairs at 4.58 Å and none at 5.88 Å", "energy_meV_per_magnetic_atom": -0.1}, {"order": "parallel spins", "energy_meV_per_magnetic_atom": 0}, {"order": "spins opposed in 1/3 of the Cu–Cu pairs at 4.58 Å and 1/3 at 5.88 Å", "energy_meV_per_magnetic_atom": 23}, {"order": "spins opposed in 2/3 of the Cu–Cu pairs at 4.58 Å and 2/3 at 5.88 Å", "energy_meV_per_magnetic_atom": 79}]}, "ground_state": {"method": "r²SCAN", "program": "dft", "energy_above_hull_meV_per_atom": 68}, "notes_on_the_results": {"notes": ["By their coarse meshes of k-points, the list's energies can be several meV off.", "Another structure of this formula, one from Alexandria in space group P-1, lies 8 meV per atom below the crystal.", "The magnetic order is undecided, since the lowest states are too close to rank with confidence. One of them has opposed spins and no net moment, and the values are for another.", "This is the lowest state found from seven collinear starts. The list's distances and energies, per Cu, are from rougher runs with fewer k-points, on the structure relaxed from parallel spins. With the full k-points, and relaxed only where that promised a gain, the best other state lies 0.2 meV per Cu higher. The list leaves out further states, from +80 up.", "The Cu ions lie on a symmetry axis and, by a rough count from the net moment, may have their d level partly filled, and no run started from a Jahn–Teller distortion that alternates from ion to ion. So r²SCAN could have missed a gap that needs such a distortion, or an order of the orbitals or charges.", "It is a half-metal, with its gap in the minority spin."]}}